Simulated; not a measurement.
{"formula": "ScZr2Cu2", "space_group": "P4/mbm", "property": "Bader charges", "method": {"name": "r²SCAN, with Bader's analysis of the density", "program": "our DFT code", "known_error": "In our tests on over 100 crystals, our DFT code's and VASP's mean charges of an element differed by 0.01 e in the median, and by about 0.3 e at most, in perchlorates, where our DFT code's match a calculation with all the electrons."}, "notes": ["A Bader charge is not an oxidation state: in a salt it's usually smaller, and in an alloy it also counts how the atoms share the space.", "Our own script averages the atoms' charges, and gives any maximum of the density on a bond between two like atoms of a non-metal or metalloid to those atoms.", "Electrons between the atoms, as in an electride, count as an atom's unless the density has a maximum there."], "values": {"mean_charges_e": {"Sc": 1.21, "Zr": 1.07, "Cu": -1.68}, "mean_basin_volumes_Å3": {"Sc": 14.0, "Zr": 18.0, "Cu": 21.7}}, "structure": {"cell": {"a": 7.447, "c": 3.364}, "sites": [["Sc", "2a", 0, 0, 0], ["Zr", "4h", 0.1709, 0.6709, 0.5], ["Cu", "4g", 0.3775, 0.8775, 0]], "relaxed_in": "r²SCAN", "starting_structure": "a calculated one from the Alexandria database"}, "ground_state": {"method": "r²SCAN", "program": "our DFT code", "energy_above_hull_meV_per_atom": 77, "magnetic_order": "none"}, "run_times": {"this_property": ["Our DFT code, r²SCAN single point with Bader charges (10 atoms, 500 k-points): 41 s on 4 vCPUs (Intel Xeon)."]}}